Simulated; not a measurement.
{"film": "amorphous In–Sn–Zn oxide (In:Sn:Zn = 3:1:2)", "defect": "one added H", "series": "Added H atoms in amorphous In–Sn–Zn oxide (In:Sn:Zn = 3:1:2), from site to site", "method": "Plane-wave PAW DFT in our DFT code, at the one k-point (¼, ¼, ¼) and at the film's own fixed lattice. r²SCAN found the structures, with the middle of a smooth cutoff at 330 eV in the searches and then at 540 eV. HSE06, DD-PBE0 and HISS are single points at those structures, at 510 eV. DD-PBE0 has 1/ε∞ = 0.251 of exact exchange, by the film's calculated ε∞, and HISS is a double range-separated hybrid. An even number of electrons was relaxed without spin, and then tested for a lower magnetic state in r²SCAN, but in the hybrids only at saddles with a narrow gap. \"HSE06, relaxed\" is no single point, but has each structure converged again in HSE06. At each charge DFT relaxed starting structures about the site, and for a full shell that stayed there a learned potential proposed more. The lowest form at the site was taken, which needn't be the lowest in the cell. Where hops were searched, it then settled, step by step, into any lower minimum that it reaches with its electrons kept, either over less than 0.2 eV or, if that minimum is no hop away, by a way no higher than its lowest hop. Values are for the settled form unless they say otherwise. H was searched throughout one sphere, of radius 3.5 Å about an O, so its forms lie at different places. At +1 it's a hydroxyl. At −1 it was searched as H⁻ on metal, and separately as a hydroxyl beside two electrons that metals trap within 4.2 Å of the H, and a level takes the lower of those in each method unless it says otherwise. That second search mostly began by drawing two metals together as the O between them made way, or by making room for a lone pair on any Sn, Sb or Ge. It had no learned potential, hops or settling, so how fast its form arises is unknown, and charge 0 wasn't started from it. A formation energy has the Fermi level at the conduction edge, counts O from ½O₂ and H from ½H₂ at rest, and has Kumagai and Oba's correction for a charge's images. A level (q/q′) is the Fermi level at which those charges tie. Levels are counted from the same method's conduction edge in the perfect cell, with its atoms at rest, so a negative one is in the gap and a positive one in the band. That edge is at Γ, from a 2×2×2 mesh. Electrons that spread over more than a quarter of the atoms are the band's, and give no value. Atoms' shares and charges, lengths and harmonic wavenumbers are r²SCAN's. A free energy adds the ideal gas and three modes for each atom that comes or goes, and no other change in the film's vibrations or edges. To see whether the glass itself had relaxed, each full shell's form was undone, with any missing O put back in the best of up to 25 holes. A form one hop away wasn't, and may include such a gain. It's the end of one of the lowest few hops, and others may end lower. A metal counts as bonded to O and to H within 2.65 and 2.45 Å for In, 2.6 and 2.35 Å for Sn and 2.5 and 2.25 Å for Zn. A bond to O is broken or made if it passes that by 0.15 Å on both sides. Coordinates are in Å from the O, the vacant site, the H or the middle of two H.", "film's_making": "The film is modelled by 6 cubic and periodic cells of 145 atoms, with no surface and no hydrogen of their own. They're fully oxidised (In at +3, Sn at +4, Zn at +2), so no cation dopes them, and they have no carriers. A learned potential cooled each from a melt, at 30 K/ps from 1,900 to 700 K, at no pressure. Its cations began mixed at random, and cells so small can't show whether they would separate. r²SCAN relaxed the cells to zero pressure, though a cube keeps a shear stress, mostly of 1 to 2 GPa, and aged them: it put a vacancy (neutral, and +2) or a proton at each O, or a hydride beside each metal atom, relaxed, undid that and relaxed again, and kept forms that were over 0.04 eV lower with no O–O or metal–metal bond. A wider search can still find lower ones. A sputtered or ALD film isn't made so, and its structure may differ.", "known_errors": "A random sample of defects was repeated, across some tens of amorphous oxides of In or Sn with various other cations. At the same structures, 34 r²SCAN levels differed in VASP by 0.03 eV, and 70 formation energies by 0.05 (root mean squares; 2 and 4% of the gap). From each method's conduction edge, 136 levels lay on average 0.53 eV higher in r²SCAN than in the RPA with G₀W₀'s edge, and 0.38 higher in HSE06 (20 and 14% of G₀W₀'s gap). DD-PBE0's and HISS's differed from the RPA's by 2 and 4% of it (root mean squares), though their gaps are 19 and 23% wider. None of those was a one-electron level, or that of a hydroxyl's own search. At 16 sites in ten oxides with other cations than In, Ga and Zn, about 50% more starts were added to r²SCAN's search for a hydroxyl at −1. Fourteen kept their energy within 0.05 eV. One came out 0.09 eV higher, and one 0.74 lower, which lowers its level by about a third of r²SCAN's gap. The following tests are of the same methods in amorphous In–Ga–Zn oxides. At 34 sites r²SCAN's search was repeated with twice the effort and another seed. Of their 60 forms, 49 kept their energy within 0.05 eV. Seven came out lower, by up to 0.4 eV (about 30% of r²SCAN's gap), and four higher, by up to 0.75. Forms in five compositions were relaxed again in cells eight times as large, in r²SCAN at the lower cutoff and with no new search. Some bare vacancies then gave their electrons to the band, and fell by 0.4 to 1.5 eV (30% of r²SCAN's gap or more), so the small cell can hold forms that a film wouldn't. They were all three neutral ones whose filled level lay within 0.3 eV of the conduction edge, three of 13 from there to 0.7, and seven of nine at +1 within 0.6, but none of 13 deeper forms. With electrons kept at the defect, 39 levels moved by 0.05 eV (root mean square; 4% of that gap), and 81 formation energies by 0.06, but 20 others, in which more than five atoms move over 0.5 Å, by 0.18 (15%). Those tests were made before the hydroxyl was searched at −1. With about twice the starts its energy stayed within 0.05 eV at 17 of 24 sites, fell at six, by up to 0.3 eV (about 25% of r²SCAN's gap), and rose at one, by 0.4. A site then also starts from the whole cell's other minima, which lowered about one in eight, by a median of 0.3 eV and up to 1.2. Others may be missed by as much. In cells eight times as large, 20 forms with two electrons trapped beside one H were relaxed again too. Five of the nine whose filled level lay over r²SCAN's conduction edge or within 0.3 eV of it gave them to the band, but none of 11 deeper ones. With their electrons kept, their levels moved by 0.05 eV (root mean square; 3% of r²SCAN's gap). With the hydroxyl, 13 r²SCAN levels differed in VASP by 0.02 eV (2% of the gap), and 11 lay on average 0.57 eV over the RPA's, HSE06's 0.36 over, DD-PBE0's 0.04 under and HISS's 0.06 over (19, 12, 1 and 2% of G₀W₀'s gap). The correction for images puts its whole charge at the H, which by a model of two point charges lowers its level by about 0.02 eV.", "lab_check": "Nothing that this method gives for defects in this film has been checked against measurements. Against six measured amorphous oxides with Sn or Mg, HSE06's gaps were on average 31% too narrow, and HISS's and DD-PBE0's 12 and 15% off (root mean squares). What follows is of the same method in oxides of In, Ga and Zn alone. We found no measured thermodynamic level or formation energy of this defect in an amorphous film, so those and their trends with composition are unchecked. r²SCAN and HSE06 make H a shallow donor in crystalline ZnO, In₂O₃ and β-Ga₂O₃, as H or muonium is observed to be, while DD-PBE0 and HISS put its (+1/−1) level 0.3 eV under β-Ga₂O₃'s conduction edge. In dense amorphous InGaZnO₄ each method makes the lowest H⁺ stabler than the lowest H⁻ up to the conduction edge, in all eight cells, and in HSE06 no neutral atom was stable at any of 58 sites, as measured carriers and muons imply. A hydroxyl beside two trapped electrons, which was searched after that check, is stabler than the cell's lowest H⁺ at the edge in one of them in DD-PBE0 and HISS, and in none in r²SCAN or HSE06. With no bar set, H⁻'s filled level there (at the 50 or so sites where it stood out from the valence band) was on average 27% shallower in HSE06 than a measured state that grows with H but may be OH's, and 3 to 6% deeper in HISS and DD-PBE0. Five of hydrogen's harmonic wavenumbers in crystalline ZnO and In₂O₃ were 5.3% from measured ones in r²SCAN (root mean square, with the stretches' anharmonicity taken out), which just misses our bar of 5%. HSE06's gap of amorphous InGaZnO₄ is 21% under measured ones, and DD-PBE0's and HISS's are 8 to 9% over.", "cell": {"atoms": "In30 Sn10 Zn20 O85", "side_Å": 12.29, "film's_density_g/cm³": 6.55}, "site": "cell 2, site 88, an O that was chosen at random, apart from its cell's others", "cell's_gap_eV": {"r²SCAN": 1.05, "HSE06": 2.12, "DD-PBE0": 2.82, "HISS": 3.04, "HSE06, relaxed": 2.2}, "calculated_static_permittivity_in_the_correction": 14.7, "charges": [{"charge": "+1", "starting_structures": "52, of which 7 went to another place or bonding", "hydrogen_is": "a hydroxyl", "hydrogen": [{"nearest_O_Å": 1.01, "next_O_Å": 1.6, "between_those_O_Å": 2.59, "nearest_O's_metals": "Sn at 2.06 Å (5 O), In at 2.20 Å (6 O)", "Bader_charge_e": 0.63}], "from_the_chosen_site_Å": 1.19, "film's_change": {"furthest_move": "O by 0.52 Å", "move_over_0.5_Å": "1 O", "bonds_broken": "3 Zn–O", "bonds_made": "1 In–O"}, "atoms_within_3.5_Å_xyz": "H 0.00 0.00 0.00; O -0.94 0.35 -0.13; O 1.29 -0.93 0.20; Zn -0.05 -2.03 1.22; Sn -1.28 2.33 0.32; O 1.81 1.02 -1.75; In -1.83 -0.37 -2.01; Zn 1.98 1.96 -0.05; Sn 1.75 -1.14 -1.86; O -0.15 -1.56 -2.34; O 0.64 2.73 1.10; O -1.00 0.60 2.84; Zn -2.54 -0.19 1.92; O -2.00 -2.18 1.55; O -0.88 2.88 -1.54", "H's_wavenumbers_cm⁻¹": [2808, 1191, 1010], "formation_energy_eV": {"r²SCAN": -1.42, "HSE06": -1.3, "DD-PBE0": -0.99, "HISS": -1.0, "HSE06, relaxed": -1.25}, "of_which_the_images'_correction_in_r²SCAN_eV": 0.1, "to_add_for_a_free_energy_eV": {"for its H, against 0.05 bar of H₂": {"100 °C": 0.43, "250 °C": 0.55}}}, {"charge": "0", "searched_without": "any start from the hydroxyl beside trapped electrons, which with one electron may be a form too, and the lowest", "starting_structures": "2, of which 1 gave electrons to the conduction band", "hydrogen_is": "H on metal", "hydrogen": [{"nearest_O_Å": 2.166, "its_metals": "Zn at 1.64 Å (4 O), Sn at 1.85 Å (4 O)", "Bader_charge_e": -0.27}], "from_the_chosen_site_Å": 2.21, "film's_change": {"furthest_move": "O by 1.22 Å", "move_over_0.5_Å": "1 O", "bonds_broken": "1 Sn–O"}, "formation_energy_eV": {"r²SCAN": 2.46, "HSE06": 2.9, "DD-PBE0": 2.91, "HISS": 3.13}}, {"charge": "−1", "searched_as": "H⁻ on metal", "starting_structures": "45, of which 4 went to another place or bonding and 18 gave electrons to the conduction band", "hydrogen_is": "H on metal", "hydrogen": [{"nearest_O_Å": 2.365, "its_metals": "Zn at 1.65 Å (4 O), Sn at 1.76 Å (4 O)", "Bader_charge_e": -0.41}], "from_the_chosen_site_Å": 2.28, "film's_change": {"furthest_move": "O by 1.48 Å", "move_over_0.5_Å": "2 O", "bonds_broken": "1 Sn–O and 1 Zn–O", "bonds_made": "1 Zn–O"}, "atoms_within_3.5_Å_xyz": "H 0.00 0.00 0.00; Zn 1.52 0.46 -0.47; Sn -1.71 0.27 -0.32; O 1.36 1.29 1.45; O -1.84 -1.74 -0.58; O -1.48 -0.92 2.07; O 0.93 -2.55 -0.47; In -0.55 0.95 2.55; O -1.83 1.79 1.08; O -1.41 0.88 -2.23; O 1.41 -0.52 -2.38; O 1.80 2.40 -0.96; O 3.28 -0.30 -0.27; Zn -0.62 -3.33 0.45", "H's_wavenumbers_cm⁻¹": [1974, 812, 665], "highest_filled_Kohn–Sham_level_with_over_8%_on_H,_where_near_or_over_the_valence_edge_eV": {"HSE06": -1.77, "DD-PBE0": -2.47, "HISS": -2.62, "HSE06, relaxed": -1.86}, "formation_energy_eV": {"r²SCAN": 1.65, "HSE06": 1.53, "DD-PBE0": 1.22, "HISS": 1.15, "HSE06, relaxed": 1.48}, "of_which_the_images'_correction_in_r²SCAN_eV": 0.11, "to_add_for_a_free_energy_eV": {"for its H, against 0.05 bar of H₂": {"100 °C": 0.33}}}, {"charge": "−1", "searched_as": "a hydroxyl beside two trapped electrons", "starting_structures": "122, of which 90 gave electrons to the conduction band and 6 went to another place or bonding", "hydrogen_is": "a hydroxyl", "hydrogen": [{"nearest_O_Å": 0.993, "next_O_Å": 1.72, "between_those_O_Å": 2.7, "nearest_O's_metals": "Sn at 2.14 Å (3 O), In at 2.17 Å (6 O)", "Bader_charge_e": 0.62}], "trapped_electrons": {"of_the_highest_filled_level": "Sn with 3 O has 28% (and gains 0.97 e)"}, "from_the_chosen_site_Å": 1.01, "film's_change": {"furthest_move": "O by 1.57 Å", "move_over_0.5_Å": "3 O, 1 Zn, 1 In and 1 Sn", "bonds_broken": "1 In–O, 2 Sn–O and 3 Zn–O", "bonds_made": "3 In–O and 3 Zn–O"}, "atoms_within_3.5_Å_xyz": "H 0.00 0.00 0.00; O -0.93 0.31 -0.14; O 1.43 -0.94 0.23; Zn 0.12 -2.04 1.29; In -1.68 -0.31 -2.08; Sn -1.26 2.40 0.20; O 0.00 -1.55 -2.31; O 1.97 1.02 -1.72; Sn 1.90 -1.13 -1.83; Zn 2.12 1.96 -0.02; O -0.76 0.39 2.84; Zn -2.39 -0.20 1.91; O -1.85 -2.24 1.59; O -0.70 2.75 -1.74; O 1.26 2.72 1.48", "H's_wavenumbers_cm⁻¹": [3135, 1079, 949], "trapped_electrons'_Kohn–Sham_level_eV": {"r²SCAN": -0.12, "HSE06": -0.68, "DD-PBE0": -1.34, "HISS": -1.22, "HSE06, relaxed": -0.81}, "formation_energy_eV": {"r²SCAN": 0.75, "HSE06": 0.54, "DD-PBE0": 0.23, "HISS": 0.19, "HSE06, relaxed": 0.49}, "of_which_the_images'_correction_in_r²SCAN_eV": 0.08, "relaxed_at_+1,_in_r²SCAN_at_the_lower_cutoff": {"over_the_form_given_at_+1_eV": 0.8, "film's_furthest_atom_from_its_first_place_Å": 1.5}}], "level_(+1/−1)_from_the_conduction_edge_eV": {"r²SCAN": 1.08, "HSE06": 0.92, "DD-PBE0": 0.61, "HISS": 0.6, "HSE06, relaxed": 0.87}, "that_level_with_each_form_at_−1_eV": {"searched as H⁻ on metal": {"r²SCAN": 1.53, "HSE06": 1.42, "DD-PBE0": 1.11, "HISS": 1.08, "HSE06, relaxed": 1.36}, "searched as a hydroxyl beside two trapped electrons": {"r²SCAN": 1.08, "HSE06": 0.92, "DD-PBE0": 0.61, "HISS": 0.6, "HSE06, relaxed": 0.87}}, "stable_charge_at_the_conduction_edge,_before_any_hop": {"r²SCAN": "+1", "HSE06": "+1", "DD-PBE0": "+1", "HISS": "+1", "HSE06, relaxed": "+1"}, "those_methods_agree_on_it": true, "notes": ["At charge 0, in relaxed HSE06, the electrons lie in the conduction band, so there is no value.", "At charge 0, the program warns of gap_may_close in relaxed HSE06.", "At charge 0, relaxing in HSE06 led to another structure, with a move of 1.8 Å, so that has no value.", "In the second form at −1, in r²SCAN, the highest filled level lies over the conduction edge or within 0.3 eV of it, so in a larger cell the band may take its electrons.", "In the second form at −1, the film doesn't go back once the defect is undone, but in r²SCAN stays 0.80 eV over where it began."], "note_on_the_runs": "A run of rough relaxations has up to four, with the time of all and the steps of the longest.", "run_times": ["rough r²SCAN relaxations of a search, in our DFT code, 64 runs (145 to 146 atoms): 62 to 1,520 s each on 4 vCPUs (AMD EPYC, Intel Xeon).", "relaxations with a learned potential, and not DFT, 2 runs (146 atoms): 6 to 7 s each on one shared H100.", "r²SCAN relaxation and single point, in our DFT code, 7 runs (145 to 146 atoms): 128 to 730 s each on 8 vCPUs (AMD EPYC, Intel Xeon).", "single points in HSE06, DD-PBE0, HISS, with the search for lower states, in our DFT code (146 atoms): 1,737 s on 16 vCPUs (Intel Xeon).", "HSE06 relaxation and single point, in our DFT code, 2 runs (146 atoms): 1,047 to 3,582 s each on 16 vCPUs (Intel Xeon).", "r²SCAN force constants by finite differences, in our DFT code, 3 runs (146 atoms): 147 to 586 s each on 8 vCPUs (AMD EPYC, Intel Xeon).", "single points in HSE06, DD-PBE0, HISS, with the search for lower states, in our DFT code, 4 runs (145 to 146 atoms): 39 to 110 s each on one H100.", "HSE06 relaxation and single point, in our DFT code, 3 runs (145 to 146 atoms): 23 to 31 s each on one H100.", "the molecule H₂ in each method, in our DFT code (2 atoms): 128 s on 8 vCPUs (AMD EPYC).", "single points in r²SCAN, HSE06, DD-PBE0, HISS, with the search for lower states, in our DFT code (145 atoms): 120 s on one H100.", "single points in HSE06, with the search for lower states, in our DFT code (145 atoms): 35 s on one H100."]}